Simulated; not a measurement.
{"formula": "TmAgP2Se6", "space_group": "P-31c", "property": "band gap's change with temperature", "method": {"name": "the non-adiabatic theory of Allen, Heine and Cardona, with r²SCAN's electrons and harmonic phonons from displaced atoms in a supercell", "program": "VASP 6.6.1, with our DFT code for the Born charges and the electronic permittivity; UPET 0.3.1 for the learned potentials; phonopy 4.13.0 to test the phonons; and our own scripts for the force constants, the longest polar waves and Fröhlich's estimate", "known_error": "In our tests on tetrahedral group IV, III–V and II–VI semiconductors, 12 slopes near 300 K were typically 12% off measurement, mostly too gentle, and 15 zero-point shifts 40% off (most against the values in Miglio et al., arXiv:2011.12765), mostly too large in size, but other crystals may err far more: in LiH the method missed nearly all of the gap's measured fall from 0 to 300 K."}, "notes": ["Any expansion would have been doubtful here, as the learned potential that gives it has no dispersion, which layers, chains and molecules need.", "The phonons were calculated in one supercell, of 60 atoms and with one wave vector for its electrons, and interpolated to a mesh of 12×12×6, with a correction for longer polar waves.", "A broadening of the levels by 20 meV leaves the polar phonons' part of the slope unsure by about 20%, and usually too steep.", "Each shift, and each change of the cell, is from the static crystal, whose atoms are at rest. A band edge's shift is positive upward in energy. The edges' wave vectors are the ground state's, and a real or warm crystal may order its valleys otherwise. Excitons, spin–orbit coupling and the phonons' anharmonicity are left out.", "Those runs hold the 4f electrons of Tm in the core.", "The vibrations are calculated without rVV10, in the cell that was relaxed with it.", "In our tests on layered HfS₂ and MoSe₂, the gap's fall from 0 to 300 K at a fixed lattice was a fifth and a half of the measured one (PMC9502516 and PMC8978178), and the expansion made both misses larger.", "The real gap of some compounds of Ag widens with warming. If this is such a crystal, even the slope's sign may be wrong. After our tests, and with our DFT code, this method gave PbTe +0.03 meV/K in all and −0.08 at a fixed lattice, against a measured +0.3 to +0.5 (quoted in arXiv:1809.02643).", "Fröhlich's binding, αħω, is what the field of the polar phonons alone would give a carrier at its band edge, and is only for comparison. Its mass is the square of the mean of √m over directions and over the edge's bands, a polar phonon's energy from the edge.", "A band edge's k is in the reciprocal vectors of the cell that is given.", "The remaining notes are on the crystal's structure and ground state.", "Tm is calculated as trivalent, with its 4f electrons held in the core, so their moment and levels are left out. Its PAW file is pslibrary's, regenerated with an added f projector that was set by agreement with VASP.", "Tm's empty 4f level may really lie below the conduction band, and narrow the gap.", "r²SCAN+rVV10 puts Cu's and Ag's filled d levels too high, so such a compound's gap is typically 0.6 to 1.1 eV too narrow, and can close."], "caution": "Some of these results are doubtful; see the notes after them.", "values": {"slope_at_300_K_meV_per_K": null, "zero_point_shift_meV": null, "shift_at_300_K_meV": null}, "structure": {"cell": {"a": 6.555, "c": 13.473}, "sites": [["Ag", "2c", "1/3", "2/3", 0.25], ["Tm", "2a", 0, 0, 0.25], ["P", "4f", "1/3", "2/3", 0.6663], ["Se", "12i", 0.02, 0.3423, 0.6177]], "relaxed_in": "r²SCAN+rVV10", "starting_structure": "a calculated one from the Materials Project"}, "ground_state": {"method": "r²SCAN+rVV10", "program": "our DFT code", "energy_above_hull_meV_per_atom": 0, "band_gap_eV": 1.91, "magnetic_order_without_4f_moments": "none"}, "notes_on_the_results": {"notes": ["No value is given.", "With harmonic phonons, Ag would move by over 0.25 Å along each axis at 300 K, which is too far for this theory. That rests on its softest modes, which depend on the functional and the supercell.", "The run's numbers follow all the same, and may be far off.", "At a fixed lattice, zero-point motion moves the valence edge (at a point near k = (0.21, 0.17, 0.12)) by +59 meV and the conduction edge (at a point near k = (0.62, −0.29, 0.11)) by −91, and so the gap by −150.", "At 300 K these are +88, −253 and −341 meV.", "For comparison, the long-range field of polar phonons alone would bind a hole by 28 meV (α = 2.1, with ⟨√m⟩² = 1.3 electron masses), and an electron by 34 meV (α = 2.6, with ⟨√m⟩² = 2 electron masses).", "That is Fröhlich's αħω, with ε∞ = 6.9, ε₀ = 11.3 and a mean polar phonon of 13 meV.", "The phonons' mean energy is 21 meV.", "The atoms' root mean square displacements along one axis at 0 and 300 K are, in pm: P 4.8 and 11.5; Se 4.7 and 13.6; Ag 7.3 and 29.8; Tm 3.9 and 13.2.", "The thermal expansion is left out, since in the learned potential PET-OMat, which relaxes the structure in place of DFT, the crystal doesn't keep its structure as it relaxes.", "Without the expansion there are no totals.", "At a fixed lattice, the gap changes by −0.864 meV/K near 300 K.", "None of these shifts is settled.", "Halving that mesh moves the shifts at 0 and 300 K by 13 and 3 meV, and the slope by 0.07 meV/K.", "The valence edge's shift was taken 0.08 Å⁻¹ from it, at the nearest point that the sums' meshes hold, which makes it less sure.", "The conduction edge's shift was taken 0.07 Å⁻¹ from it, at the nearest point that the sums' meshes hold, which makes it less sure.", "A few long sound waves come out imaginary or next to zero from the interpolation, and the imaginary ones are left out.", "Ag moves so far that anharmonicity, which is left out, probably matters at 300 K.", "In VASP's runs for the vibrations, the gap between the wave vectors of the ground state's edges is 1.94 eV before any shift.", "The modes that slide and bend the layers are therefore rough, and so is the slope, which they feed."]}, "run_times": {"this_property": ["Our DFT code, r²SCAN single point (20 atoms, 32 k-points): 23 s on 4 vCPUs (Intel Xeon).", "Our DFT code, r²SCAN DFPT permittivity and Born charges with their ground state (20 atoms, 32 k-points, 256-point k-mesh for the field's response in a reduced basis): 8.0 min on 16 vCPUs (AMD EPYC).", "The learned potential PET-OMat, relaxation (20 atoms): 11 s on 4 vCPUs (AMD EPYC).", "Our DFT code, r²SCAN+rVV10 single point with band energies, 2 runs (20 atoms, 32 k-points, bands at 1 k-point): 14 to 15 s each on 4 vCPUs (AMD EPYC)."]}}